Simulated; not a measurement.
{"formula": "PtTeSe4", "space_group": "C2/m", "property": "point defect", "of": {"defect": "Pt vacancy"}, "method": {"name": "r²SCAN+rVV10 supercell at one k-point, searched from several starting structures in PBEsol, corrected for its size, and set against HSE06's band edges", "program": "VASP 6.6.1, with our DFT code for the band edges and the permittivity, and pydefect 0.10.1 for the correction"}, "notes": ["The remaining notes are on the crystal's structure and ground state.", "Without spin–orbit coupling, a narrow gap in r²SCAN+rVV10 of a compound of Sb, Te, Hg or Tl can be too wide as well as too narrow."], "caution": "Some of these results are doubtful; see the notes after them.", "values": {"host_band_gap_eV": 0.43, "stable_charges": [0, -4], "further_charges_may_be_stable": true, "transition_levels": [{"charges": "0/-4", "above_valence_band_eV": 0.33, "below_conduction_band_eV": 0.1}], "formation_energy_with_fermi_level_at_valence_band_top_eV": {"+2": 1.54, "+1": 1.4, "0": 0.56, "-1": 1.13, "-2": 1.28, "-4": 1.88}, "formation_energy_with_fermi_level_in_mid_gap_eV": 0.56, "growth_for_these_energies": {"favours_the_defect": "most", "chemical_potentials_from_elements_at_0_K_eV": {"Pt": -1.33}, "in_equilibrium_with": ["the phases into which the crystal would decompose, in its place", "elemental Se", "solid PtSe₂ from the Materials Project"]}, "opposite_growth": {"chemical_potentials_from_elements_at_0_K_eV": {"Pt": -1.31}, "in_equilibrium_with": ["the phases into which the crystal would decompose, in its place", "solid PtSe₂ from the Materials Project", "solid TeSe₂ from the Materials Project", "solid Te₂Se from our own calculations"], "adds_to_formation_energy_eV": 0.02}}, "structure": {"cell": {"a": 12.075, "b": 3.797, "c": 6.588, "beta": 101.02}, "sites": [["Pt", "2a", 0, 0, 0], ["Te", "2d", 0, 0.5, 0.5], ["Se", "4i", 0.1329, 0, 0.3474], ["Se", "4i", 0.3791, 0, 0.0923]], "relaxed_in": "r²SCAN+rVV10", "starting_structure": "a calculated one from the Open Quantum Materials Database"}, "ground_state": {"method": "r²SCAN+rVV10", "program": "our DFT code", "energy_above_hull_meV_per_atom": 63, "magnetic_order": "none"}, "notes_on_the_results": {"notes": ["Charges from +2 to −4 were calculated, in a supercell of 48 atoms whose images lie 10.1 Å apart. There, at one mean-value k-point, away from Γ, VASP relaxed 48 defect structures with PBEsol, and then, with r²SCAN+rVV10, the best at each charge that the defect held. A relaxation stops, often at its first step in the second functional, once it is predicted to gain under 4 meV more in the first or 8 meV in the second, and that gain is counted. One that runs out of steps may have up to 50 meV left. The size correction (after Kumagai and Oba) uses a static permittivity of 13 to 63 by axis, from our DFT code's perturbation theory with r²SCAN. That functional gives this crystal a direct gap of only 0.40 eV, so the permittivity is a rough one, from a coarse k-mesh that avoids the points of high symmetry.", "Aligned by the mean electrostatic potential, HSE06's valence-band top lies 0.12 eV below r²SCAN+rVV10's, and its conduction-band bottom 0.20 eV above r²SCAN+rVV10's, whose gap is 0.11 eV with the supercell's settings. These values leave out spin–orbit coupling, which widens the ground state's gap by 0.02 eV. Unless it is said below, a deep level stays put while those edges move, so its depth changes by that edge's shift.", "The level (0/−4) takes more than one electron at once (negative U), and there the charge −1 lies 0.24 eV higher, −2 lies 0.06 eV higher and −3 lies 0.21 eV higher by a hydrogen-like estimate.", "At a charge of −4, its 6 nearest Se (at first 2.54 Å away) move by 0.1 to 0.4 Å outwards. At a charge of 0, one Se atom nearby moves 2.3 Å, into the empty site, and then has 4 Se at 2.56 to 2.81 Å.", "At a charge of −2 it or the atoms near it can rearrange, but the best such structure that was found misses being stable by 0.06 eV where it comes nearest: its 6 nearest Se (at first 2.54 Å away) move by up to 0.8 Å outwards and 0.5 Å inwards, and two Se have formed a bond of 2.39 Å.", "These energies put the crystal 63 meV per atom above its competing phases of other formulas, so it is taken as level with them, which narrows the chemical potentials' range or fixes them.", "At a charge of −2 or above, the vacancy's holes can bond the anions around it in many ways. So further starting structures brought those anions together, or moved one towards the empty site. The most promising new structures, if any, were also relaxed in r²SCAN+rVV10, and count where it finds them clearly lower. A still lower one isn't ruled out. That near the conduction-band bottom, and at so high a charge, (0/−4) may not lie in the gap at all, given the error of the correction for the cell's size.", "No growth is in equilibrium with so unstable a crystal. Its own atoms' chemical potentials are on average 0.06 eV higher than those that are used, and one element's may be many times that, which would shift the formation energies, but not the levels.", "At a charge of +2 and +1, where it isn't stable, the last carriers may be the band's own, which only so small a cell holds near the defect. The size correction reaches 1.6 eV, so the energy at a charge of −4 is less sure. The level (0/−4) lies inside r²SCAN's own conduction band, and would leave the gap if it moved with that edge to HSE06's. At a charge of 0 it has in effect become Se on Pt's site beside a vacancy of Se. No barrier to that change was calculated, so a plain vacancy may persist, with other levels. Only the nearest neighbours are listed, so longer bonds may be left out.", "The remaining notes are on the crystal's structure and ground state.", "The crystal's relaxation began in space group P-1 with 6 atoms in the primitive cell, and ended within 0.03 Å of the higher symmetry of space group C2/m."], "on_the_method": {"known_error": "This sort of defect wasn't checked systematically, but donors' levels deeper than 0.1 eV were 0.4 eV from measured ones on average, and anion vacancies' 0.6 eV; formation energies were 0.5 eV off for Schottky and Frenkel pairs, nearly all in halides, and a like calculation of neutral oxygen vacancies was 0.8 eV off."}}, "run_times": {"this_property": ["Our DFT code, r²SCAN single point, 2 runs (6 atoms): 6 s (72 k-points) and 15 s (288 k-points) on 4 vCPUs (AMD EPYC).", "Our DFT code, r²SCAN single point with band energies (6 atoms, 160 k-points, bands at 390 k-points): 10 s on 16 vCPUs (AMD EPYC).", "Our DFT code, r²SCAN single point with band energies, 2 runs (6 atoms, 160 k-points): 14 s (bands at 91 k-points) and 14 s (bands at 90 k-points) on 4 vCPUs (AMD EPYC).", "Our DFT code, HSE06 single point with band energies, 3 runs (6 atoms, 112 k-points): from 3.0 min (bands at 9 k-points) to 4.0 min (bands at 14 k-points) on 16 vCPUs (AMD EPYC), summing to 10 min.", "Our DFT code, HSE06 single point (6 atoms, 112 k-points): 87 s on 16 vCPUs (AMD EPYC).", "Our DFT code, r²SCAN single point with band energies (6 atoms, 128 k-points, bands at 4 k-points): 10 s on 4 vCPUs (AMD EPYC).", "Our DFT code, r²SCAN DFPT permittivity and Born charges with their ground state (6 atoms, 72 k-points): 91 s on 16 vCPUs (AMD EPYC).", "Our DFT code, r²SCAN DFPT Γ-point phonons with their ground state (6 atoms, 72 k-points): 4.5 min on 16 vCPUs (AMD EPYC).", "pydefect, finite-size charge corrections, 43 runs: 2 to 4 s each on 4 vCPUs, summing to 97 s.", "Its runs, timed or not, include those on the perfect crystal, and any on an element, but not those behind its hull of competing phases."]}}